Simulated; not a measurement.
{"formula": "Sc6Te3Se2S", "space_group": "C2/m", "property": "relaxed structure and formation energy", "method": {"name": "r²SCAN", "program": "dft", "known_error": "On compounds other than oxides and halides in our tests, it missed measured formation enthalpies by 0.06 eV per atom and volumes by 1.6% on average. Its competing phases and elements may have used any of our builds. Put on one zero, their energies agreed within 0.13 meV per atom in nine of ten, but about one magnetic run in fifty ended in another state."}, "notes": ["A learned potential took the relaxation's first steps, and DFT finished it. No distortion of lower symmetry was looked for, except any that an order of spins or orbitals brings, so the crystal may be unstable against one.", "The values with spin–orbit coupling rest on a further run, with no atom moved. All the others leave it out.", "The hull is built from a list of measured and predicted phases of these elements, in the same method. Most of those were relaxed by a learned potential and then loosely by DFT, which in a few left the potential's cell as it was.", "In our tests the cohesive energies of 22 transition metals missed by 0.4 eV per atom on average, and a compound carries its elements' errors in proportion.", "A label such as Sc1 counts that element's sites, in the structure's order.", "Our list of phases has no other structure of this formula, so none was compared."], "caution": "Some of these results are doubtful; see the notes after them.", "structure": {"cell": {"a": 6.865, "b": 11.898, "c": 6.965, "beta": 109}, "sites": [["Sc", "4i", 0.2702, 0, 0.7125], ["Sc", "8j", 0.2193, 0.3495, 0.7071], ["Te", "2a", 0, 0, 0], ["Te", "4g", 0, 0.3268, 0], ["Se", "4h", 0, 0.1658, 0.5], ["S", "2d", 0, 0.5, 0.5]], "relaxed_in": "r²SCAN", "before_relaxation": {"source": "a calculated one from the Alexandria database", "space_group": "C2/m", "cell": {"a": 6.869, "b": 11.906, "c": 6.979, "beta": 108.96}, "sites": [["Sc", "4i", 0.2676, 0, 0.7129], ["Sc", "8j", 0.2202, 0.3478, 0.7062], ["Te", "2a", 0, 0, 0], ["Te", "4g", 0, 0.3264, 0], ["Se", "4h", 0, 0.1654, 0.5], ["S", "2d", 0, 0.5, 0.5]]}}, "values": {"formation_energy_eV_per_atom": -1.622, "energy_above_hull_meV_per_atom": 38, "cohesive_energy_eV_per_atom": 4.87, "band_gap_eV": 0.0, "states_at_fermi_level_per_eV_per_atom": 0.13, "unenhanced_sommerfeld_coefficient_mJ_per_K2_per_mol_of_atoms": 0.3, "density_g_per_cm3": 5.2, "volume_Å3_per_atom": 22.41, "magnetic_order": "none", "formation_energy_with_spin_orbit_eV_per_atom": -1.617, "band_gap_with_spin_orbit_eV": 0.0, "states_at_fermi_level_with_spin_orbit_per_eV_per_atom": 0.13, "dimensions_of_bonding": 3, "is_polar": false, "nearest_neighbours_Å": {"Sc–S": 2.48, "Sc–Se": 2.76, "Sc–Te": 2.92}, "neighbours": {"Sc1": "1 S at 2.49 Å, 2 Se at 2.78 Å, 3 Te (2 at 2.95 and 1 at 3.14 Å) and 4 Sc (2 at 3.45 and 2 at 3.58 Å) [ScSSe₂Te₃ octahedron, angles 82 to 97°]", "Sc2": "1 S at 2.48 Å, 2 Se at 2.76 and 2.78 Å, 3 Te (2 at 2.92 and 1 at 3.12 Å) and 4 Sc (1 at 3.43, 1 at 3.45 and 2 at 3.58 Å) [ScSSe₂Te₃ octahedron, angles 80 to 98°]", "Te1": "6 Sc (4 at 2.92 and 2 at 3.14 Å)", "Te2": "6 Sc (2 at 2.92, 2 at 2.95 and 2 at 3.12 Å)", "Se": "6 Sc (2 at 2.76 and 4 at 2.78 Å)", "S": "6 Sc (4 at 2.48 and 2 at 2.49 Å)"}, "lowest_mixture_of_other_formulas": [{"formula": "Sc2TeSe", "space_group": "P6_3/mmc", "share_of_atoms": 0.667, "formation_energy_eV_per_atom": -1.611, "structure_is_by_analogy": true}, {"formula": "Sc2TeS", "space_group": "P6_3/mmc", "share_of_atoms": 0.333, "formation_energy_eV_per_atom": -1.759, "structure_is_by_analogy": true}], "energy_above_that_mixture_meV_per_atom": 38}, "notes_on_the_results": {"notes": ["The states at the Fermi level are averaged over about 0.1 eV. Its bands overlap so little that this average may be what gives it most of them, so they and the Sommerfeld coefficient are only rough.", "Through its 3 Te, 2 Se and 1 S, each Sc shares edges with 12 Sc, and corners with 6 Sc (Sc–S/Se/Te–Sc 169 to 180°).", "The formation energy is relative to hcp Sc (ferromagnetic in r²SCAN, unlike the real metal; the moments lower that metal by about 40 meV per Sc atom), trigonal Te, trigonal Se and orthorhombic S₈.", "No lower state came from starting with parallel spins.", "It has no gap, as the valence and conduction bands overlap, by at least 0.11 eV.", "With spin–orbit coupling it has no gap, as the valence and conduction bands overlap by at least 0.11 eV. Without it there is none, as they overlap by at least 0.11 eV. The two overlaps come from different k-points, so a change in them needn't all be the coupling's.", "Its bands, in r²SCAN, touch or overlap only slightly, and that functional can close a real gap."]}, "run_times": {"relaxation_and_ground_state": ["The learned potential PET-MAD, first guess at the structure, which DFT may not use (12 atoms): 18 s on 4 vCPUs (AMD EPYC).", "r²SCAN single point, 2 runs (12 atoms): 15 s (5×5×5 k-mesh, light settings) and 23 s (32 k-points, spin-polarised) on 4 vCPUs (AMD EPYC).", "r²SCAN single point, 3 runs (12 atoms): from 9 s to 14 s (both of those: 5×5×5 k-mesh, spin-polarised, light settings) on 16 vCPUs (AMD EPYC), summing to 36 s.", "r²SCAN relaxation (12 atoms, 160 k-points, 8 steps): 22 s on 16 vCPUs (AMD EPYC).", "r²SCAN single point with band energies, 3 runs (12 atoms, 192 k-points): from 12 s (bands at 17 k-points) to 20 s (bands at 272 k-points) on 16 vCPUs (AMD EPYC), summing to 45 s.", "r²SCAN single point with density of states (12 atoms, 80 k-points, 640-point k-mesh for the density of states): 20 s on 16 vCPUs (AMD EPYC).", "r²SCAN+SOC single point with density of states (12 atoms, 80 k-points, 640-point k-mesh for the density of states): 4.0 min on 16 vCPUs (AMD EPYC).", "r²SCAN+SOC single point with band energies (12 atoms, 80 k-points, bands at 11 k-points): 22 s on 16 vCPUs (AMD EPYC).", "Together these used 1.8 vCPU-hours."]}}